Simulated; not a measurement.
{"formula": "BN", "space_group": "F-43m", "property": "the elastic constants, and the bulk, shear and Young's moduli", "method": {"name": "small strains, starting from the crystal as relaxed in revPBE+D3", "program": "our DFT code", "run_in": "revPBE+D3", "as_run": ["Our DFT code strained the relaxed crystal, in revPBE+D3."], "in_general": "The cell is strained slightly along each independent direction, its atoms are relaxed, and the elastic constants are read from the stresses, in the ground state's own method and magnetic order. The moduli are Hill's means for a dense polycrystal at 0 K. They say how a perfect crystal gives at first, and nothing of when it yields or breaks. Our DFT code, VASP or ABINIT gives the forces and stresses, and our own scripts fit the constants to them. Outside our DFT code they also relax the atoms, and they correct VASP's stress for its cutoff."}, "notes": ["Our DFT code strained the relaxed crystal, in revPBE+D3."], "structure": {"cell": {"a": 3.602}, "sites": [["B", "4a", 0, 0, 0], ["N", "4c", 0.25, 0.25, 0.25]], "relaxed_in": "revPBE+D3", "starting_structure": "a measured one from the Crystallography Open Database"}, "values": {"bulk_modulus_in_GPa": 382, "shear_modulus_in_GPa": 395, "Young's_modulus_in_GPa": 882}, "notes_on_the_results": {"notes": ["Elastic constants in GPa (atoms relaxed under strains of about 1%): C₁₁ = 795, C₁₂ = 175, C₄₄ = 465.", "A polycrystal, by Hill's mean: bulk modulus 382 GPa, shear modulus 395 GPa, Young's modulus 882 GPa, Poisson's ratio 0.12."]}, "run_times": {"this_calculation": ["Our DFT code, revPBE+D3 relaxation in a fixed cell for the elastic constants, 2 runs (2 atoms, 11×11×11 k-mesh, 3 steps): 3 s each on 4 vCPUs (Intel Xeon)."]}}